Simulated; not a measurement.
{"formula": "K3La2HoTe6", "space_group": "C2/m", "property": "relaxed structure and formation energy", "method": {"name": "r²SCAN+rVV10", "program": "our DFT code"}, "notes": ["A learned potential took the relaxation's first steps, and DFT finished it. No distortion of lower symmetry was looked for, except any that an order of spins or orbitals brings, so the crystal may be unstable against one.", "The values with spin–orbit coupling rest on a further run, with no atom moved. All the others leave it out. In our tests on six compounds, our DFT code and VASP differed by 0.01 eV per atom on average in the coupling's effect on the formation energy.", "The hull is built from a list of measured and predicted phases of these elements, in the same method. Most of those were relaxed by a learned potential and then loosely by DFT, which in a few left the potential's cell as it was.", "A label such as K1 counts that element's sites, in the structure's order.", "The formation energy is relative to bcc K, double hcp La, hcp Ho (taken without spin, though weak 5d moments would lower that metal by about 20 meV per atom in r²SCAN with 4f frozen) and trigonal Te.", "Our list of phases has no other structure of this formula, so none was compared.", "Ho is calculated as trivalent, with its 4f electrons held in the core, so their moment and levels are left out. Its PAW file is pslibrary's, regenerated with an added f projector that was set by agreement with VASP.", "Holding 4f in the core leaves false steps in formation energy from one lanthanide to the next. The energy above the hull mostly cancels these steps. A frozen 4f shell overstates the lanthanides' contraction. In our r²SCAN tests against measured cells, insulators' volumes were typically 2% too large with Pr or Nd and 1 to 2% too small with Dy to Tm, against 0.5% too large with Y, La or Lu.", "The gap in r²SCAN+rVV10 is typically 20 to 30% too narrow, by our tests.", "With spin–orbit coupling a gap in r²SCAN+rVV10 is usually too narrow, so it needn't be nearer the real one than the gap without.", "Its values with spin–orbit coupling are our DFT code's without it, plus the changes that VASP finds in r²SCAN, since our DFT code can't add it with our PAW files that hold 4f electrons in the core."], "structure": {"cell": {"a": 7.972, "b": 13.81, "c": 8.513, "beta": 108.23}, "sites": [["K", "2a", 0, 0, 0], ["K", "4g", 0, 0.3297, 0], ["La", "4h", 0, 0.1662, 0.5], ["Ho", "2d", 0, 0.5, 0.5], ["Te", "4i", 0.2522, 0, 0.7177], ["Te", "8j", 0.2325, 0.3395, 0.7166]], "relaxed_in": "r²SCAN+rVV10", "before_relaxation": {"source": "a calculated one from the Alexandria database", "space_group": "C2/m", "cell": {"a": 8.032, "b": 13.914, "c": 8.658, "beta": 108.06}, "sites": [["K", "2a", 0, 0, 0], ["K", "4g", 0, 0.3307, 0], ["La", "4h", 0, 0.1663, 0.5], ["Ho", "2d", 0, 0.5, 0.5], ["Te", "4i", 0.25, 0, 0.7134], ["Te", "8j", 0.2317, 0.3391, 0.7129]]}}, "values": {"formation_energy_eV_per_atom": -1.707, "energy_above_hull_meV_per_atom": 6, "band_gap_eV": 1.81, "gap_is_direct": false, "least_direct_gap_eV": 2.22, "density_g_per_cm3": 4.95, "volume_Å3_per_atom": 37.09, "magnetic_order_without_4f_moments": "none", "formation_energy_with_spin_orbit_eV_per_atom": -1.694, "band_gap_with_spin_orbit_eV": 1.57, "least_direct_gap_with_spin_orbit_eV": 2.09, "dimensions_of_bonding": 3, "is_polar": false, "nearest_neighbours_Å": {"Ho–Te": 3.1, "La–Te": 3.23, "K–Te": 3.47}, "neighbours": {"K1": "6 Te (4 at 3.47 and 2 at 3.58 Å) [KTe₆ octahedron, angles 79 to 101°]", "K2": "6 Te (2 at 3.47, 2 at 3.50 and 2 at 3.55 Å) [KTe₆ octahedron, angles 79 to 99°]", "La": "6 Te at 3.23 Å [LaTe₆ octahedron, angles 84 to 93°]", "Ho": "6 Te at 3.10 Å [HoTe₆ octahedron]", "Te1": "1 Ho at 3.10 Å, 2 La at 3.23 Å and 3 K (2 at 3.50 and 1 at 3.58 Å)", "Te2": "1 Ho at 3.10 Å, 2 La at 3.23 Å and 3 K (2 at 3.47 and 1 at 3.55 Å)"}, "lowest_mixture_of_other_formulas": [{"formula": "KLaTe2", "space_group": "R-3m", "share_of_atoms": 0.667, "formation_energy_eV_per_atom": -1.745, "structure_is_from": "the Materials Project"}, {"formula": "KHoTe2", "space_group": "R-3m", "share_of_atoms": 0.333, "formation_energy_eV_per_atom": -1.648, "structure_is_by_analogy": true}], "energy_above_that_mixture_meV_per_atom": 6}, "notes_on_the_results": {"notes": ["Through its 6 Te, La shares edges with 3 La and 3 Ho. Through its 6 Te, Ho shares edges with 6 La. That count leaves out K.", "No moments survive from a start with parallel spins.", "The band gap is indirect, from Γ to the zone-boundary point k = (0, 1, 0). The least direct gap lies at a point near k = (0, 0.83, 0). Here k is in the reciprocal axes of the conventional cell.", "In VASP's r²SCAN, the gap with spin–orbit coupling is 1.60 eV, against 1.85 eV without it. Its band edges weren't searched for again with spin–orbit coupling, so its gap with that may be too wide."], "on_the_method": {"known_error": "On compounds with a large volume per atom in our tests, it missed measured formation enthalpies by 0.06 eV per atom and volumes by 1.7% on average. Its competing phases and elements may have used any of our builds. Put on one zero, their energies agreed within 0.13 meV per atom in nine of ten, but about one magnetic run in fifty ended in another state."}}, "run_times": {"relaxation_and_ground_state": ["The learned potential PET-OMat, first guess at the structure, which DFT may not use (12 atoms): 6 s on 4 vCPUs (AMD EPYC).", "Our DFT code, r²SCAN+rVV10 single point (12 atoms, 3×3×3 k-mesh, spin-polarised): 36 s on 4 vCPUs (Intel Xeon).", "Our DFT code, r²SCAN+rVV10 relaxation, 2 runs (12 atoms): 6 s (100 k-points, 2 steps) and 14 s (3×3×3 k-mesh, 6 steps) on 16 vCPUs.", "Our DFT code, r²SCAN+rVV10 single point with band energies, 2 runs (12 atoms, 3×3×3 k-mesh): 6 s (bands at 47 k-points) and 12 s (bands at 66 k-points) on 16 vCPUs.", "Our DFT code, r²SCAN+rVV10 single point with band energies (12 atoms, 3×3×3 k-mesh, bands at 9 k-points): 21 s on 4 vCPUs (Intel Xeon)."]}}